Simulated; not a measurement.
{"series": "recombinative desorption, as a guest atom changes (reaction: H* + H* → H₂(g); crystal: GaN; face: (10-10); cover of the other sites: none; at two bonded surface atoms (Ga–H and N–H))", "what_changes": "a guest atom", "about": "These values are gathered from the members' own records, and the series may have further members that aren't given here. A pair of members is compared in the methods that have both. The methods disagree on it if two put it in opposite orders, each by more than any stated margin, and it's otherwise too close to tell if one is within that margin. Signs are counted likewise. A percentage is null where the mean size is within the margin. Agreement between methods doesn't show that they're right.", "quantities": [{"quantity": "the barrier from the lowest earlier minimum on the surface to the saddle, in eV", "methods_and_checks": ["Plane-wave PAW DFT on slabs in the DFT code, with no zero-point terms. A learned potential proposed the structures, r²SCAN+rVV10 converged them, and any other method is a single point on those. This sort of step missed our check against measurements. Against 6 measured barriers to the desorption of H₂ from Si, Ge and diamond, and of HCl and HBr from Ge, with zero-point terms added and the lowest of our mechanisms for each, r²SCAN+rVV10 was off by 0.33 eV on average (15% of their mean size), and too high in 4. On the same structures the error was 0.34 eV (15%) in HSE06-D3(BJ), 0.43 eV (19%) in rev-vdW-DF2, 0.49 eV (21%) in RPBE. Of 8 differences over 0.3 eV between those cases, r²SCAN+rVV10 had the right sign in 8, and was off by 0.63 eV (39%) on average. Most of the references rest on desorption peaks with an assumed prefactor, and are uncertain by about 15%. The largest misses, on diamond, are each for one mechanism. RPBE has no dispersion term, so can put a state that dispersion binds, as it does a large adsorbed molecule, far too high. The methods' agreement is therefore also counted without it."], "members": [{"member": "none", "r²SCAN+rVV10": 2.47, "HSE06-D3(BJ)": 2.53, "rev-vdW-DF2": 2.39, "RPBE": 2.4, "ωB97M-V": 2.68}, {"member": "with one Al atom in the nearest like top site that isn't bonded to the site", "r²SCAN+rVV10": 2.48, "HSE06-D3(BJ)": 2.53, "rev-vdW-DF2": 2.4, "RPBE": 2.41, "ωB97M-V": 2.69}, {"member": "with one In atom in the nearest like top site that isn't bonded to the site", "r²SCAN+rVV10": 2.47, "HSE06-D3(BJ)": 2.53, "rev-vdW-DF2": 2.39, "RPBE": 2.4, "ωB97M-V": 2.68}, {"member": "with one Mg atom in the nearest like top site that isn't bonded to the site", "r²SCAN+rVV10": 2.33, "HSE06-D3(BJ)": 2.37, "rev-vdW-DF2": 2.27, "RPBE": 2.28}, {"member": "with one Sc atom in the nearest like top site that isn't bonded to the site", "r²SCAN+rVV10": 2.46, "HSE06-D3(BJ)": 2.48, "rev-vdW-DF2": 2.36, "RPBE": 2.38, "ωB97M-V": 2.64}, {"member": "with one Si atom in the nearest like top site that isn't bonded to the site", "r²SCAN+rVV10": 2.47, "HSE06-D3(BJ)": 2.53, "rev-vdW-DF2": 2.39, "RPBE": 2.4, "ωB97M-V": 2.68}], "agreement": {"margin": 0.03, "all methods but RPBE": {"on_each_member's_sign": {"agree": 6, "disagree": 0}, "on_each_pair's_order": {"agree": 5, "disagree": 0, "too_close_to_tell": 10}}, "all methods": {"on_each_member's_sign": {"agree": 6, "disagree": 0}, "on_each_pair's_order": {"agree": 5, "disagree": 0, "too_close_to_tell": 10}}, "HSE06-D3(BJ) against r²SCAN+rVV10": {"on_each_member's_sign": {"agree": 6, "disagree": 0}, "on_each_pair's_order": {"agree": 5, "disagree": 0, "too_close_to_tell": 10}, "mean_difference": 0.0483, "mean_absolute_difference_as_percent_of_the_mean_size": 2.0, "mean_absolute_difference_in_changes_between_members_as_percent_of_their_mean_size": 34.6}, "rev-vdW-DF2 against r²SCAN+rVV10": {"on_each_member's_sign": {"agree": 6, "disagree": 0}, "on_each_pair's_order": {"agree": 5, "disagree": 0, "too_close_to_tell": 10}, "mean_difference": -0.08, "mean_absolute_difference_as_percent_of_the_mean_size": 3.3, "mean_absolute_difference_in_changes_between_members_as_percent_of_their_mean_size": 25.6}, "ωB97M-V against r²SCAN+rVV10": {"on_each_member's_sign": {"agree": 5, "disagree": 0}, "on_each_pair's_order": {"agree": 0, "disagree": 0, "too_close_to_tell": 10}, "mean_difference": 0.204, "mean_absolute_difference_as_percent_of_the_mean_size": 8.3, "mean_absolute_difference_in_changes_between_members_as_percent_of_their_mean_size": null}, "RPBE against r²SCAN+rVV10": {"on_each_member's_sign": {"agree": 6, "disagree": 0}, "on_each_pair's_order": {"agree": 5, "disagree": 0, "too_close_to_tell": 10}, "mean_difference": -0.0683, "mean_absolute_difference_as_percent_of_the_mean_size": 2.8, "mean_absolute_difference_in_changes_between_members_as_percent_of_their_mean_size": 19.2}}}, {"quantity": "the largest rise on the whole way from the reactants to the products, any desorption included, in eV", "methods_and_checks": ["Plane-wave PAW DFT on slabs in the DFT code, with no zero-point terms. A learned potential proposed the structures, r²SCAN+rVV10 converged them, and any other method is a single point on those. This sort of step missed our check against measurements. Against 6 measured barriers to the desorption of H₂ from Si, Ge and diamond, and of HCl and HBr from Ge, with zero-point terms added and the lowest of our mechanisms for each, r²SCAN+rVV10 was off by 0.33 eV on average (15% of their mean size), and too high in 4. On the same structures the error was 0.34 eV (15%) in HSE06-D3(BJ), 0.43 eV (19%) in rev-vdW-DF2, 0.49 eV (21%) in RPBE. Of 8 differences over 0.3 eV between those cases, r²SCAN+rVV10 had the right sign in 8, and was off by 0.63 eV (39%) on average. Most of the references rest on desorption peaks with an assumed prefactor, and are uncertain by about 15%. The largest misses, on diamond, are each for one mechanism. RPBE has no dispersion term, so can put a state that dispersion binds, as it does a large adsorbed molecule, far too high. The methods' agreement is therefore also counted without it."], "members": [{"member": "none", "r²SCAN+rVV10": 2.47, "HSE06-D3(BJ)": 2.53, "rev-vdW-DF2": 2.39, "RPBE": 2.4, "ωB97M-V": 2.68}, {"member": "with one Al atom in the nearest like top site that isn't bonded to the site", "r²SCAN+rVV10": 2.48, "HSE06-D3(BJ)": 2.53, "rev-vdW-DF2": 2.4, "RPBE": 2.41, "ωB97M-V": 2.69}, {"member": "with one In atom in the nearest like top site that isn't bonded to the site", "r²SCAN+rVV10": 2.47, "HSE06-D3(BJ)": 2.53, "rev-vdW-DF2": 2.39, "RPBE": 2.4, "ωB97M-V": 2.68}, {"member": "with one Mg atom in the nearest like top site that isn't bonded to the site", "r²SCAN+rVV10": 2.33, "HSE06-D3(BJ)": 2.37, "rev-vdW-DF2": 2.27, "RPBE": 2.28}, {"member": "with one Sc atom in the nearest like top site that isn't bonded to the site", "r²SCAN+rVV10": 2.46, "HSE06-D3(BJ)": 2.48, "rev-vdW-DF2": 2.36, "RPBE": 2.38, "ωB97M-V": 2.64}, {"member": "with one Si atom in the nearest like top site that isn't bonded to the site", "r²SCAN+rVV10": 2.47, "HSE06-D3(BJ)": 2.53, "rev-vdW-DF2": 2.39, "RPBE": 2.4, "ωB97M-V": 2.68}], "agreement": {"margin": 0.03, "all methods but RPBE": {"on_each_member's_sign": {"agree": 6, "disagree": 0}, "on_each_pair's_order": {"agree": 5, "disagree": 0, "too_close_to_tell": 10}}, "all methods": {"on_each_member's_sign": {"agree": 6, "disagree": 0}, "on_each_pair's_order": {"agree": 5, "disagree": 0, "too_close_to_tell": 10}}, "HSE06-D3(BJ) against r²SCAN+rVV10": {"on_each_member's_sign": {"agree": 6, "disagree": 0}, "on_each_pair's_order": {"agree": 5, "disagree": 0, "too_close_to_tell": 10}, "mean_difference": 0.0483, "mean_absolute_difference_as_percent_of_the_mean_size": 2.0, "mean_absolute_difference_in_changes_between_members_as_percent_of_their_mean_size": 34.6}, "rev-vdW-DF2 against r²SCAN+rVV10": {"on_each_member's_sign": {"agree": 6, "disagree": 0}, "on_each_pair's_order": {"agree": 5, "disagree": 0, "too_close_to_tell": 10}, "mean_difference": -0.08, "mean_absolute_difference_as_percent_of_the_mean_size": 3.3, "mean_absolute_difference_in_changes_between_members_as_percent_of_their_mean_size": 25.6}, "ωB97M-V against r²SCAN+rVV10": {"on_each_member's_sign": {"agree": 5, "disagree": 0}, "on_each_pair's_order": {"agree": 0, "disagree": 0, "too_close_to_tell": 10}, "mean_difference": 0.204, "mean_absolute_difference_as_percent_of_the_mean_size": 8.3, "mean_absolute_difference_in_changes_between_members_as_percent_of_their_mean_size": null}, "RPBE against r²SCAN+rVV10": {"on_each_member's_sign": {"agree": 6, "disagree": 0}, "on_each_pair's_order": {"agree": 5, "disagree": 0, "too_close_to_tell": 10}, "mean_difference": -0.0683, "mean_absolute_difference_as_percent_of_the_mean_size": 2.8, "mean_absolute_difference_in_changes_between_members_as_percent_of_their_mean_size": 19.2}}}, {"quantity": "the reaction energy, in eV", "methods_and_checks": ["Plane-wave PAW DFT on slabs in the DFT code, with no zero-point terms. A learned potential proposed the structures, r²SCAN+rVV10 converged them, and any other method is a single point on those. This sort of step missed our check against measurements. Against 6 measured barriers to the desorption of H₂ from Si, Ge and diamond, and of HCl and HBr from Ge, with zero-point terms added and the lowest of our mechanisms for each, r²SCAN+rVV10 was off by 0.33 eV on average (15% of their mean size), and too high in 4. On the same structures the error was 0.34 eV (15%) in HSE06-D3(BJ), 0.43 eV (19%) in rev-vdW-DF2, 0.49 eV (21%) in RPBE. Of 8 differences over 0.3 eV between those cases, r²SCAN+rVV10 had the right sign in 8, and was off by 0.63 eV (39%) on average. Most of the references rest on desorption peaks with an assumed prefactor, and are uncertain by about 15%. The largest misses, on diamond, are each for one mechanism. RPBE has no dispersion term, so can put a state that dispersion binds, as it does a large adsorbed molecule, far too high. The methods' agreement is therefore also counted without it."], "members": [{"member": "none", "r²SCAN+rVV10": 1.94, "HSE06-D3(BJ)": 2.02, "rev-vdW-DF2": 1.75, "RPBE": 1.57, "ωB97M-V": 2.03}, {"member": "with one Al atom in the nearest like top site that isn't bonded to the site", "r²SCAN+rVV10": 1.94, "HSE06-D3(BJ)": 2.03, "rev-vdW-DF2": 1.75, "RPBE": 1.58, "ωB97M-V": 2.03}, {"member": "with one In atom in the nearest like top site that isn't bonded to the site", "r²SCAN+rVV10": 1.93, "HSE06-D3(BJ)": 2.02, "rev-vdW-DF2": 1.73, "RPBE": 1.55, "ωB97M-V": 2.03}, {"member": "with one Mg atom in the nearest like top site that isn't bonded to the site", "r²SCAN+rVV10": 1.78, "HSE06-D3(BJ)": 1.85, "rev-vdW-DF2": 1.61, "RPBE": 1.44}, {"member": "with one Sc atom in the nearest like top site that isn't bonded to the site", "r²SCAN+rVV10": 1.97, "HSE06-D3(BJ)": 2.06, "rev-vdW-DF2": 1.78, "RPBE": 1.6, "ωB97M-V": 2.06}, {"member": "with one Si atom in the nearest like top site that isn't bonded to the site", "r²SCAN+rVV10": 1.94, "HSE06-D3(BJ)": 2.02, "rev-vdW-DF2": 1.75, "RPBE": 1.57, "ωB97M-V": 2.02}], "agreement": {"margin": 0.03, "all methods but RPBE": {"on_each_member's_sign": {"agree": 6, "disagree": 0}, "on_each_pair's_order": {"agree": 5, "disagree": 0, "too_close_to_tell": 10}}, "all methods": {"on_each_member's_sign": {"agree": 6, "disagree": 0}, "on_each_pair's_order": {"agree": 5, "disagree": 0, "too_close_to_tell": 10}}, "HSE06-D3(BJ) against r²SCAN+rVV10": {"on_each_member's_sign": {"agree": 6, "disagree": 0}, "on_each_pair's_order": {"agree": 6, "disagree": 0, "too_close_to_tell": 9}, "mean_difference": 0.0833, "mean_absolute_difference_as_percent_of_the_mean_size": 4.3, "mean_absolute_difference_in_changes_between_members_as_percent_of_their_mean_size": 14.3}, "rev-vdW-DF2 against r²SCAN+rVV10": {"on_each_member's_sign": {"agree": 6, "disagree": 0}, "on_each_pair's_order": {"agree": 6, "disagree": 0, "too_close_to_tell": 9}, "mean_difference": -0.188, "mean_absolute_difference_as_percent_of_the_mean_size": 9.8, "mean_absolute_difference_in_changes_between_members_as_percent_of_their_mean_size": 15.3}, "ωB97M-V against r²SCAN+rVV10": {"on_each_member's_sign": {"agree": 5, "disagree": 0}, "on_each_pair's_order": {"agree": 0, "disagree": 0, "too_close_to_tell": 10}, "mean_difference": 0.09, "mean_absolute_difference_as_percent_of_the_mean_size": 4.6, "mean_absolute_difference_in_changes_between_members_as_percent_of_their_mean_size": null}, "RPBE against r²SCAN+rVV10": {"on_each_member's_sign": {"agree": 6, "disagree": 0}, "on_each_pair's_order": {"agree": 6, "disagree": 0, "too_close_to_tell": 9}, "mean_difference": -0.365, "mean_absolute_difference_as_percent_of_the_mean_size": 19.0, "mean_absolute_difference_in_changes_between_members_as_percent_of_their_mean_size": 23.5}}}]}